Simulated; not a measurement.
{"formula": "Bi4MgTe7", "space_group": "P-3m1", "property": "band gap", "method": {"name": "HSE06, without phonons or spin–orbit coupling, but for the values that name the coupling", "program": "dft", "known_error": "In our tests on 56 compounds of Tl, Pb or Bi, HSE06 without spin–orbit coupling missed the measured gap by 0.5 eV on average, and was usually too wide."}, "notes": ["The change that spin–orbit coupling makes to the gap is from HSE06 made self-consistent with it.", "The gap with the coupling is the one to compare with measurement.", "In our tests on 16 gaps under 4 eV, HSE06 with the coupling was 0.2 eV narrower than measured on average, and it can be 1 eV narrower in an ionic crystal.", "The remaining notes are on the crystal's structure and ground state.", "The ground state's two gaps alone don't show whether spin–orbit coupling has inverted the bands."], "caution": "Some of these results are doubtful; see the notes after them.", "values": {"band_gap_eV": 0.98, "gap_type": "direct", "valence_top_at": "Γ", "conduction_bottom_at": "Γ", "least_direct_gap_eV": 0.98, "band_gap_with_spin_orbit_eV": 0.07, "least_direct_gap_with_spin_orbit_eV": 0.07}, "structure": {"cell": {"a": 4.366, "c": 24.413}, "sites": [["Bi", "2d", "1/3", "2/3", 0.152], ["Bi", "2d", "1/3", "2/3", 0.416], ["Mg", "1a", 0, 0, 0], ["Te", "1b", 0, 0, 0.5], ["Te", "2c", 0, 0, 0.2219], ["Te", "2d", "1/3", "2/3", 0.6547], ["Te", "2d", "1/3", "2/3", 0.9342]], "relaxed_in": "r²SCAN+rVV10", "starting_structure": "a calculated one, made by putting other elements into a structure from the Materials Project or the Crystallography Open Database and relaxing it with the learned potential PET-OMat"}, "ground_state": {"method": "r²SCAN+rVV10", "program": "dft", "energy_above_hull_meV_per_atom": 4, "band_gap_eV": 0.82, "band_gap_with_spin_orbit_eV": 0.06, "magnetic_order": "none"}, "notes_on_the_results": {"notes": ["In so narrow a gap the coupling may have inverted the bands, which this calculation doesn't check."]}, "run_times": {"this_property": ["HSE06 single point with band energies, 3 runs (12 atoms): from 23 s (16 k-points, bands at 4 k-points) to 45 s (36 k-points, bands at 3 k-points) on 16 vCPUs, summing to 97 s.", "HSE06+SOC single point with band energies, 4 runs (12 atoms, 25 k-points): from 3.0 min (bands at 1 k-point) to 4.8 min (bands at 4 k-points) on 16 vCPUs (AMD EPYC), summing to 17 min.", "Together these used 5.0 vCPU-hours."]}}